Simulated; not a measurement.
{"formula": "BaBiO3", "space_group": "Fm-3m", "property": "vacancy", "of": {"defect": "O vacancy", "charge": 0}, "method": {"name": "r²SCAN supercell, relaxed in a fixed cell", "program": "dft", "known_error": "In 25 pure metals the vacancy's energy was 0.3 eV from the measured one on average and up to 1.1 eV off, and O's in twelve oxides 0.8 eV and up to 1.9; no alloy or metallic compound was checked, and of magnetic compounds only two oxides, whose O vacancies were 0.3 and 0.9 eV too high."}, "notes": ["The values leave out spin–orbit coupling."], "caution": "The crystal's structure or ground state is in some doubt; see the notes after the results.", "values": {"formation_energy_with_its_atom_put_in_its_element_eV": null, "element_as": null, "change_of_net_moment_muB": null}, "structure": {"cell": {"a": 8.742}, "sites": [["Ba", "8c", 0.25, 0.25, 0.25], ["Bi", "4a", 0, 0, 0], ["Bi", "4b", 0.5, 0.5, 0.5], ["O", "24e", 0.2418, 0, 0]], "relaxed_in": "r²SCAN", "starting_structure": "a calculated one from the Materials Project"}, "ground_state": {"method": "r²SCAN", "program": "dft", "energy_above_hull_meV_per_atom": 21, "magnetic_order": "none"}, "notes_on_the_results": {"notes": ["Its energy isn't settled. One Ba lies 6.9 Å away, about as far as the supercell reaches, yet its bond to one O, which is 4.4 Å from the defect, goes from 3.13 to 3.43 Å. So the distortion may be that of the defect and its copies together, and a lone one's may differ. The crystal itself has a lower form, into which the defect lets it relax. With the atom put back, the supercell of 60 atoms relaxes to 20 meV per atom under the crystal, or 1.23 eV in all. There O has moved furthest, by 0.44 Å, and to within 0.1 Å the space group is C2/m. In a supercell of 60 atoms that repeats every 10.7 Å, the calculation gave 1.73 eV for the vacancy, against O₂ molecules. The vacancy is set against the supercell relaxed without it, which lies 1.23 eV under the undistorted crystal. A lone vacancy's energy in this crystal may be very different, so nothing here counts as a value. A learned potential (PET-OMat) finds the crystal itself ready to distort, as DFT does, so DFT started from the undistorted crystal. Other minima weren't looked for, and one may be lower.", "The remaining notes are on the crystal's structure and ground state.", "The crystal lies 21 meV per atom above another structure of this formula, a measured one (COD 2100570) in space group C2/m.", "The ground state's bands, in r²SCAN, touch or overlap only slightly, and that functional can close a real gap."]}, "run_times": {"this_property": ["The learned potential PET-OMat, relaxations of a supercell with a vacancy (59 atoms, 1 defect position): 47 s on 16 vCPUs (Intel Xeon).", "r²SCAN relaxation in a fixed cell, 2 runs (3×3×3 k-mesh): 1.8 min (60 atoms, 9 steps) and 2.5 min (59 atoms, 12 steps) on 16 vCPUs (AMD EPYC).", "r²SCAN single point, 3 runs: from 41 s (10 atoms, 960 k-points) to 4.1 min (60 atoms, 160 k-points) on 16 vCPUs (AMD EPYC), summing to 8.7 min.", "r²SCAN single point (10 atoms, 162 k-points): 14 s on 4 vCPUs (AMD EPYC).", "Together these used 3.7 vCPU-hours.", "Its runs, timed or not, include those on the perfect crystal, but not any shared ones behind its element's energy."]}}